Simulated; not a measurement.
{"formula": "Ba3ScNp2O9", "space_group": "Cm", "property": "a calculation that gave no result", "of": {"calculation": "the phonons' Boltzmann equation", "settings": {"functional": "r2SCAN", "temperature": 300, "grain": 100}}, "method": {"name": "the phonons' Boltzmann equation, for the crystal as relaxed in r²SCAN", "program": "dft"}, "notes": ["The remaining notes are on the crystal's structure and ground state.", "A partly filled 5f shell has several states in r²SCAN, and a calculation can end in one that is up to 0.1 eV per atom above the lowest, with another gap and another ranking of the magnetic orders. An order of the 5f electrons can distort a crystal far more here than it really does: in our tests it strained a cubic one by 3.5%.", "The ground state's moments on neptunium are the spins alone, without the orbital moments that spin–orbit coupling brings. The real moments on neptunium, and their order, may be quite different, or they may vanish.", "r²SCAN puts the filled 5f levels of neptunium too high and the empty ones too low, so the real gap may be much wider than r²SCAN's, as it was by 1.5 to 2 eV in our tests of three dioxides.", "r²SCAN can choose the wrong magnetic order, or give one to a crystal that really has none."], "structure": {"cell": {"a": 10.546, "b": 6.072, "c": 7.482, "beta": 90.35}, "sites": [["Ba", "2a", 0, 0, 0], ["Ba", "2a", 0.331, 0, 0.3109], ["Ba", "2a", 0.6644, 0, 0.6558], ["Sc", "2a", 0.6638, 0, 0.1578], ["Np", "2a", 0.0005, 0, 0.4805], ["Np", "2a", 0.3327, 0, 0.8298], ["O", "2a", 0.1846, 0, 0.6385], ["O", "2a", 0.4871, 0, 0.0042], ["O", "2a", 0.8265, 0, 0.3154], ["O", "4b", 0.0823, 0.2547, 0.3131], ["O", "4b", 0.2368, 0.2513, 0.9798], ["O", "4b", 0.4297, 0.2455, 0.6725]], "relaxed_in": "r²SCAN", "starting_structure": "a calculated one from the Alexandria database"}, "ground_state": {"method": "r²SCAN", "program": "dft", "energy_above_hull_meV_per_atom": 22, "magnetic_order": "ferrimagnetic"}, "notes_on_the_results": {"notes": ["The conductivity isn't settled, since in 1 of the first 2 pairs of displaced supercells the electrons settled with other magnetic moments than the crystal's at rest.", "The remaining notes are on the crystal's structure and ground state.", "The crystal's relaxation began in space group P-3m1 with 15 atoms in the primitive cell, and didn't keep that symmetry."]}, "run_times": {"this_calculation": ["Drawing of randomly displaced supercells: 3 s on 4 vCPUs (AMD EPYC).", "r²SCAN single point, 3 runs (2×2×2 k-mesh, spin-polarised): from 7.0 min to 41 min (both of those: 45 atoms) on 16 vCPUs (Intel Xeon), summing to 57 min.", "r²SCAN single point (75 atoms, 2×2×2 k-mesh, spin-polarised): 52 min on 32 vCPUs (Intel Xeon).", "r²SCAN single point, with its SCF unconverged (75 atoms, 2×2×2 k-mesh, spin-polarised): 13 min on 16 vCPUs (Intel Xeon).", "Together these used 47 vCPU-hours."]}}